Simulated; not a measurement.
{"formula": "LaVO4", "space_group": "I4_1/amd", "property": "point defect", "of": {"defect": "interstitial V"}, "method": {"name": "r²SCAN supercell at one k-point, searched from several starting structures in PBEsol, relaxed in VASP, given its energies by single points in our DFT code, corrected for its size, and set against HSE06's band edges", "program": "VASP 6.6.1 for the supercells' structures, with our DFT code for their energies, our DFT code for the band edges and the permittivity, and pydefect 0.10.1 for the correction", "known_error": "This sort of defect wasn't checked systematically, but donors' levels deeper than 0.1 eV were 0.4 eV from measured ones on average, and anion vacancies' 0.6 eV; formation energies were 0.5 eV off for Schottky and Frenkel pairs, nearly all in halides, and a like calculation of neutral oxygen vacancies was 0.8 eV off. All those tests but the oxygen vacancies' had VASP's energies for the supercells, and not our DFT code's. The cells weren't relaxed again in our DFT code, which would usually change the energies only slightly. A capture's relaxation and emission peak are more sensitive to that."}, "notes": ["Charges from +5 to −1 were calculated, in a supercell of 48 atoms whose images lie 9.9 Å apart. There, at one mean-value k-point, away from Γ, VASP relaxed 26 defect structures with PBEsol, and then, with r²SCAN, the best at each charge that the defect held. A relaxation stops, often at its first step in the second functional, once it is predicted to gain under 4 meV more in the first or 8 meV in the second, and that gain is counted. One that runs out of steps may have up to 50 meV left. The size correction (after Kumagai and Oba) uses a static permittivity of 10.5 to 14.9 by axis.", "The remaining notes are on the crystal's structure and ground state.", "In our tests on thirteen oxides of pentavalent V, the gap in r²SCAN was from 13% narrower than the measured one to 30% wider, and more often wider."], "caution": "Some of these results are doubtful; see the notes after them.", "structure": {"origin_choice": 2, "cell": {"a": 7.468, "c": 6.543}, "sites": [["La", "4a", 0, 0.75, 0.125], ["V", "4b", 0, 0.25, 0.375], ["O", "16h", 0, 0.0731, 0.2088]], "relaxed_in": "r²SCAN", "starting_structure": "a calculated one from the Materials Project"}, "values": {"host_band_gap_eV": 4.58, "stable_charges": null, "transition_levels": [{"charges": "+5/+4", "above_valence_band_eV": 0.53, "below_conduction_band_eV": 4.05}, {"charges": "+4/+2", "above_valence_band_eV": 1.87, "below_conduction_band_eV": 2.71}, {"charges": "+2/+1", "above_valence_band_eV": null, "below_conduction_band_eV": null}, {"charges": "+1/0", "above_valence_band_eV": null, "below_conduction_band_eV": null}], "formation_energy_with_fermi_level_at_valence_band_top_eV": {"+5": -9.71, "+4": -9.18, "+3": -7.25, "+2": -5.44, "+1": null, "0": 2.11}, "formation_energy_with_fermi_level_in_mid_gap_eV": -0.86, "growth_for_these_energies": {"favours_the_defect": "most", "chemical_potentials_from_elements_at_0_K_eV": {"V": -1.67}, "in_equilibrium_with": ["solid V₂O₃ from the Materials Project", "solid LaVO₃"]}, "opposite_growth": {"chemical_potentials_from_elements_at_0_K_eV": {"V": -7.76}, "in_equilibrium_with": ["O₂ gas at 1000 K and 1 bar", "solid La₂O₃ from the Materials Project"], "adds_to_formation_energy_eV": 6.09}, "unpaired_electrons": {"+5": 0, "+4": 1, "+2": 3, "+1": 0, "0": 1}, "capture_of_a_carrier": {"charge_before": 4, "captures": "electron", "zero_phonon_line_eV": 2.66, "relaxation_energy_eV": 0.22, "mean_phonon_energy_meV": null, "huang_rhys_factor": null, "classical_barrier_to_nonradiative_capture_eV": null, "emission_peak_if_radiative_eV": 2.44, "emission_width_at_300_K_eV": 0.25}}, "ground_state": {"method": "r²SCAN", "program": "our DFT code", "energy_above_hull_meV_per_atom": 0, "magnetic_order": "none"}, "notes_on_the_results": {"notes": ["Aligned by the mean electrostatic potential, HSE06's valence-band top lies 0.67 eV below r²SCAN's, and its conduction-band bottom 0.49 eV above r²SCAN's, whose gap is 3.42 eV with the supercell's settings. Unless it is said below, a deep level stays put while those edges move, so its depth changes by that edge's shift.", "The formation energies and levels are from single points in our DFT code with r²SCAN, at the same k-point, on the structures that VASP relaxed: the perfect cell's and the defect's at charges of +5, +4, +3, +2, +1, 0 and −1. The elements' energies are our DFT code's too, as the chemical potentials are. The structures, the spins, the orbitals that decide which states count and the relaxation that follows a capture are VASP's. So are r²SCAN's own gap and band edges above, and the energy by which the perfect crystal traps a carrier, which therefore compares only roughly with the energies here.", "The level (+4/+2) takes more than one electron at once, but there the charge +3 lies 0.06 eV higher, so near that a negative U isn't shown.", "At a charge of +2, with three unpaired electrons and 80% of the atoms' spin on one V, it has 6 O at 2.05 to 2.13 Å. At a charge of +4, with one unpaired electron and 86% of the atoms' spin on one V, it has 6 O at 1.88 to 2.14 Å. At a charge of +5, it has 6 O at 1.78 to 2.14 Å, and 4 O atoms have moved 0.6 to 0.7 Å towards it. At a charge of 0, with one unpaired electron and 55% of the atoms' spin on one V, it has 6 O at 2.05 to 2.22 Å.", "From its element at 0 K, whatever else that would form, it costs 1.67 eV less.", "At a charge of +4 the defect can capture an electron from the conduction-band bottom, which frees 2.66 eV. The atoms then move, by 7.5 amu^½ Å in mass-weighted distance, and give 0.22 eV to phonons, so the emission peaks at 2.44 eV. Of that relaxation, 0.21 eV is the correction for the cell's size, mostly for the ions' polarisation beyond it. The motion and its forces are only those within the cell. They relax too little within the cell for the phonons' energy to be told from noise, but by a classical estimate the band is 0.25 eV wide at half its height at 300 K. The two states' parabolas cross 6.9 eV up, which is the classical barrier to capture without light. Any error in HSE06's gap passes into these energies. This capture is at the level (+4/+3), 1.93 eV above the valence-band top and 2.66 eV below the conduction-band bottom. That isn't among the levels above, since the state at a charge of +3 misses being stable by 0.06 eV where it comes nearest. In that state, with two unpaired electrons and 86% of the atoms' spin on one V, it has 4 O at 1.88 to 1.94 Å. This isn't the light of a transition within V's own d or f shells, which wasn't calculated. With so little relaxation the barrier can't be told from noise either. The electron is taken from its band's edge, though by this method it first traps itself in this crystal, by 0.42 eV, which would lower the zero-phonon line by as much. In our tests in GaN, this method's emission peaks were 0.15 to 0.9 eV too low.", "Where V has a partly filled d or f shell, its levels are less sure, since r²SCAN misplaces such a shell. At a charge of +5 the correction for the cell's size is 5.1 eV. It takes the charge as a point, and hasn't been tested here at so high a charge, so what rests on that state is less sure than usual.", "The closed shell at a charge of +1 came out unstable beside a stable open one, from whose structure it wasn't started. So a lower form or spin of it may have been missed, and its energy and levels aren't settled.", "These numbers aren't settled, and are only for information. The charges that came out stable are +5, +4, +2 and 0. With the Fermi level at the valence-band top, the formation energy came out at −1.28 eV at a charge of +1. Counted from the valence-band top, the runs put the level (+2/0) at 3.77 eV.", "With the Fermi level at the valence-band top, the formation energy is 9.02 eV at a charge of −1. By these runs that charge is never stable, and in a larger cell the defect may not keep it.", "O₂ is taken as no richer than at 1000 K and 1 bar, and all else is at 0 K. With the Fermi level less than 2.72 eV above the valence-band top its energy is below zero, so it would form until it had pushed the Fermi level back.", "The size correction reaches 5.1 eV, so the energy at a charge of +5, +4 and +3 is less sure. The level (+5/+4) lies inside r²SCAN's own valence band, and would leave the gap if it moved with that edge to HSE06's. By this method, the last hole at a charge of +5 is bound hardly more deeply, if at all, than one that traps itself in the perfect crystal, which gains 0.40 eV with its self-interaction avoided. So it may belong or pass to the host, and that charge may not be stable. Its structure at a charge of +1 isn't described here, and may differ by bonds that are broken or made. Only its likeliest places were calculated, so a lower one may have been missed. Only the nearest neighbours are listed, so longer bonds may be left out. In such a compound of V, HSE06's gap may be too wide as well as too narrow, and the levels' depths err with it. The edges' error also passes into the formation energies of charged states, and of those with a shallow or localised carrier."]}, "run_times": {"this_property": ["Our DFT code, r²SCAN single point, 9 runs: from 4 s (12 atoms, 45 k-points) to 70 s (48 atoms, 1 k-point) on 4 vCPUs, summing to 4.2 min.", "Our DFT code, HSE06 single point with band energies (12 atoms, 3×3×3 k-mesh, bands at 1 k-point): 13 s on 16 vCPUs (AMD EPYC).", "Our DFT code, r²SCAN single point with band energies (12 atoms, 5×5×5 k-mesh, bands at 4 k-points): 5 s on 4 vCPUs (AMD EPYC).", "Our DFT code, r²SCAN DFPT Γ-point phonons, permittivity and Born charges with their ground state (12 atoms, 45 k-points, 45-point k-mesh for the density and further k-points of its own for the field's response): 10 s on 16 vCPUs (AMD EPYC).", "pydefect, finite-size charge corrections, 33 runs: 2 to 3 s each on 4 vCPUs, summing to 72 s.", "Its runs, timed or not, include those on the perfect crystal, and any on an element, but not those behind its hull of competing phases."]}}